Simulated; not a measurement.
{"formula": "Zr3AlC2", "space_group": "P6_3/mmc", "property": "surface energy and work function", "of": {"face": "(1 0 -1 2)", "termination": "half a plane of Al2C2, with Zr at 0.30 Å beneath it as cut"}, "method": {"name": "r²SCAN on a slab", "program": "dft", "known_error": "In our r²SCAN tests, work functions were 0.2 eV too low on average and up to 0.7 (37 faces of 16 crystals), and five elements' mean surface energies within 21% of measurement; compounds' are untested."}, "notes": ["The surface stress is rough: in our test on one face of a metal, it went from 0.8 to 1.9 N/m with the mesh and the thickness.", "The cut leaves half of one plane on each side, and a face that ends in a whole plane can have very different values.", "The cut breaks 26.0 Zr–Zr (3.23 to 3.34 Å), 14.4 Zr–C (2.26 to 2.39 Å) and 5.8 Zr–Al (3.07 Å) bonds per nm², for the two new faces together.", "The slab is bare and stoichiometric. A learned potential (PET-OMat) chose its cut and starting positions, from which r²SCAN relaxed it. A reconstruction may have been missed, and no other thickness was tried."], "caution": "Some of these results are doubtful; see the notes after them.", "structure": {"cell": {"a": 3.335, "c": 19.937}, "sites": [["Zr", "2a", 0, 0, 0], ["Zr", "4f", "1/3", "2/3", 0.1304], ["Al", "2b", 0, 0, 0.25], ["C", "4f", "1/3", "2/3", 0.5709]], "relaxed_in": "r²SCAN", "starting_structure": "a calculated one from the Open Quantum Materials Database", "slab": {"atoms": 48, "thickness_A": 11.1, "surface_cell": {"a": 3.34, "b": 20.76, "gamma": 90.0}}}, "values": {"surface_energy_J_per_m2": 2.19, "work_function_eV": 3.95, "tensile_surface_stress_averaged_over_directions_N_per_m": 0.3, "outer_atoms_move_out_from_slab_middle_A": {"Al": -1.42, "C": -0.35}}, "ground_state": {"method": "r²SCAN", "program": "dft", "energy_above_hull_meV_per_atom": 18, "magnetic_order": "none"}, "notes_on_the_results": {"notes": ["Relaxing moves Al atoms by up to 1.5 Å, so the values are of a face that has rearranged, and may no longer end as it was cut."]}, "run_times": {"this_property": ["The learned potential PET-OMat, first guess at the structure, which DFT may not use (12 atoms): 12 s on 4 vCPUs (AMD EPYC).", "The learned potential PET-OMat, screening and relaxations of candidate slabs, 4 runs: from 86 s (at most 112 atoms, 1 face) to 4.0 min (at most 112 atoms, 13 faces) on 16 vCPUs (AMD EPYC), summing to 9.4 min.", "r²SCAN relaxation in a fixed cell, 4 runs (cell with vacuum): from 10 s (12 atoms, 121 k-points, 4 steps) to 6.6 min (48 atoms, 22 k-points, 7 steps) on 16 vCPUs (AMD EPYC), summing to 16 min.", "r²SCAN single point (12 atoms, 289 k-points, cell with vacuum): 11 s on 4 vCPUs (AMD EPYC).", "r²SCAN single point, 6 runs: from 4 s (12 atoms, 1,156 k-points) to 2.4 min (48 atoms, 51 k-points, cell with vacuum) on 16 vCPUs, summing to 7.0 min.", "Together these used 8.5 vCPU-hours.", "These runs were for 4 cuts of its faces together."]}}